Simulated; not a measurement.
{"formula": "Ti5ZnAl3", "space_group": "P6_3/mcm", "property": "relaxed structure and formation energy", "method": {"name": "r²SCAN", "program": "dft", "known_error": "On alloys and other crystals with few anions or none in our tests, it missed measured formation enthalpies by 0.05 eV per atom and volumes by 1.5% on average. Its competing phases and elements may have used any of our builds. Put on one zero, their energies agreed within 0.13 meV per atom in nine of ten, but about one magnetic run in fifty ended in another state."}, "notes": ["A learned potential took the relaxation's first steps, and DFT finished it. No distortion of lower symmetry was looked for, except any that an order of spins or orbitals brings, so the crystal may be unstable against one.", "The hull is built from a list of measured and predicted phases of these elements, in the same method. Most of those were relaxed by a learned potential and then loosely by DFT, which in a few left the potential's cell as it was.", "In our tests the cohesive energies of 22 transition metals missed by 0.4 eV per atom on average, and a compound carries its elements' errors in proportion.", "The states at the Fermi level are averaged over about 0.1 eV.", "A label such as Ti1 counts that element's sites, in the structure's order.", "The formation energy is relative to ω-Ti (lower in r²SCAN than its usual form), hcp Zn and fcc Al.", "Our list of phases has no other structure of this formula, so none was compared."], "caution": "Some of these results are doubtful; see the notes after them.", "values": {"formation_energy_eV_per_atom": -0.345, "energy_above_hull_meV_per_atom": 29, "cohesive_energy_eV_per_atom": 4.31, "band_gap_eV": 0.0, "states_at_fermi_level_per_eV_per_atom": 0.59, "unenhanced_sommerfeld_coefficient_mJ_per_K2_per_mol_of_atoms": 1.4, "density_g_per_cm3": 4.4, "volume_Å3_per_atom": 16.16, "magnetic_order": "antiferromagnetic", "kind_of_order_is_decided_in_this_method": true, "net_moment_μB_per_formula_unit": 0.0, "dimensions_of_bonding": 3, "is_polar": false, "nearest_neighbours_Å": {"Ti–Al": 2.64, "Ti–Ti": 2.71, "Zn–Zn": 2.71}, "neighbours": {"Ti1": "8 Ti (2 at 2.71 and 6 at 3.08 Å) and 6 Al at 2.85 Å", "Ti2": "5 Al (1 at 2.64, 2 at 2.65 and 2 at 2.76 Å), 2 Zn at 2.72 Å and 4 Ti at 3.08 Å", "Zn": "2 Zn at 2.71 Å, 6 Ti at 2.72 Å and 6 Al at 3.17 Å", "Al": "9 Ti at 2.64 to 2.85 Å and 2 Zn at 3.17 Å"}, "shortest_distances_of_other_pairs_Å": {"Al–Al": 3.45}, "lowest_mixture_of_other_formulas": [{"formula": "Ti3ZnAl2", "space_group": "P4/mmm", "share_of_atoms": 0.667, "formation_energy_eV_per_atom": -0.388, "structure_is_from": "Alexandria"}, {"formula": "Ti3Al", "space_group": "P6_3/mmc", "share_of_atoms": 0.222, "formation_energy_eV_per_atom": -0.296, "structure_is_from": "the Materials Project"}, {"formula": "TiAl", "space_group": "P4/mmm", "share_of_atoms": 0.111, "formation_energy_eV_per_atom": -0.444, "structure_is_from": "the Materials Project"}], "energy_above_that_mixture_meV_per_atom": 29}, "structure": {"cell": {"a": 7.869, "c": 5.423}, "sites": [["Ti", "4d", "1/3", "2/3", 0], ["Ti", "6g", 0.3003, 0, 0.25], ["Zn", "2b", 0, 0, 0], ["Al", "6g", 0.6356, 0, 0.25]], "relaxed_in": "r²SCAN", "before_relaxation": {"source": "a calculated one from the Alexandria database", "space_group": "P6_3/mcm", "cell": {"a": 7.903, "c": 5.425}, "sites": [["Ti", "4d", "1/3", "2/3", 0], ["Ti", "6g", 0.3062, 0, 0.25], ["Zn", "2b", 0, 0, 0], ["Al", "6g", 0.6396, 0, 0.25]]}}, "notes_on_the_results": {"notes": ["DFT often gives a metal weak moments that the real one lacks, so this one's may not be real."]}, "run_times": {"relaxation_and_ground_state": ["The learned potential PET-MAD, first guess at the structure, which DFT may not use (18 atoms): 10 s on 4 vCPUs (AMD EPYC).", "r²SCAN single point, 4 runs (18 atoms): from 14 s (175 k-points, light settings) to 43 s (175 k-points, spin-polarised, light settings) on 4 vCPUs (Intel Xeon), summing to 1.8 min.", "r²SCAN single point, 10 runs (spin-polarised): from 6 s (18 atoms, 252 k-points, light settings) to 73 s (36 atoms, 126 k-points, light settings) on 16 vCPUs, summing to 5.1 min.", "r²SCAN relaxation, 2 runs (18 atoms, spin-polarised): 16 s (175 k-points, 4 steps) and 69 s (441 k-points, 5 steps) on 16 vCPUs (Intel Xeon).", "r²SCAN single point, 5 runs (spin-polarised, light settings): from 21 s (18 atoms, 175 k-points) to 4.0 min (36 atoms, 100 k-points) on 16 vCPUs, summing to 8.4 min.", "r²SCAN single point (18 atoms, 175 k-points, spin-polarised, light settings): 3.4 min on 4 vCPUs (Intel Xeon).", "r²SCAN single point with band energies (18 atoms, 441 k-points, bands at 96 k-points, spin-polarised): 33 s on 16 vCPUs (AMD EPYC).", "Together these used 4.5 vCPU-hours."]}}